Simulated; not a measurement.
{"formula": "Ca2Bi2O5", "space_group": "P2_1/c", "property": "elastic stiffness", "method": {"name": "r²SCAN, from the stresses under strains of about 1% with the atoms relaxed, at 0 K", "program": "dft", "known_error": "In our tests of r²SCAN on semiconductors and insulators without moments, the bulk modulus was typically 6% from the measured one (167 crystals), and the shear modulus 4%, mostly too high (57)."}, "notes": ["The constants are the independent ones, in Voigt's notation, with x along a and y in the plane of a and b.", "The first three moduli are a polycrystal's, as Hill's means of Reuss's and Voigt's bounds, and they give the sound speeds and the Debye temperature. The hydrostatic bulk modulus is a single crystal's, in the limit of zero pressure. The minimum conductivity is Cahill's estimate of what vibrations alone would carry in the same solid fully disordered, at high temperature, and isn't the crystal's.", "An elastically stable crystal can still have unstable vibrations.", "The values leave out spin–orbit coupling.", "The remaining notes are on the crystal's structure and ground state.", "With spin–orbit coupling a gap in r²SCAN is usually too narrow, so it needn't be nearer the real one than the gap without."], "caution": "Some of these results are doubtful; see the notes after them.", "structure": {"cell": {"a": 7.034, "b": 6.665, "c": 6.243, "beta": 104.15}, "sites": [["Ca", "4e", 0.3892, 0.0811, 0.2093], ["Bi", "4e", 0.1235, 0.6187, 0.2297], ["O", "2a", 0, 0, 0], ["O", "4e", 0.3104, 0.6779, 0.9396], ["O", "4e", 0.3339, 0.1041, 0.8197]], "relaxed_in": "r²SCAN", "starting_structure": "a guess, made by putting other elements into another crystal's structure, and relaxing or resizing it with learned potentials"}, "values": {"bulk_modulus_GPa": 59.8, "shear_modulus_GPa": 29.9, "young_modulus_GPa": 76.8, "poisson_ratio": 0.29, "elastically_stable": true, "elastic_constants_GPa": {"C11": 101, "C12": 52.2, "C13": 33.7, "C22": 138, "C23": 63.0, "C33": 117, "C44": 39.6, "C55": 27.7, "C66": 30.0, "C15": -29.9, "C25": -10.1, "C35": -19.5, "C46": -4.0}, "density_g_per_cm3": 6.77, "hydrostatic_bulk_modulus_GPa": 47.0, "bulk_modulus_bounds_GPa": [47.0, 72.6], "shear_modulus_bounds_GPa": [26.5, 33.2], "universal_anisotropy_index": 1.8, "bulk_over_shear_modulus": 2.0, "young_moduli_along_x_y_z_GPa": [55.4, 86.4, 79.3], "linear_compressibilities_along_x_y_z_per_TPa": [13.1, 0.05, 8.08], "longitudinal_sound_speed_km_per_s": 3.84, "transverse_sound_speed_km_per_s": 2.1, "mean_sound_speed_km_per_s": 2.34, "debye_temperature_K": 278, "minimum_lattice_thermal_conductivity_W_per_m_K": 0.71}, "measured": ["Measured on Ca2Bi2O5 (P-1): density 6.468 g/cm³ (from XRD lattice parameters)."], "ground_state": {"method": "r²SCAN", "program": "dft", "energy_above_hull_meV_per_atom": 51, "magnetic_order": "none"}, "notes_on_the_results": {"notes": ["The crystal is so anisotropic that its polycrystal's bulk modulus, and what follows from that, is only a rough guide.", "The remaining notes are on the crystal's structure and ground state.", "Another structure of this formula, one from the Materials Project in space group P-1, lies 44 meV per atom below the crystal.", "Without spin–orbit coupling, a wide gap in r²SCAN of an oxide of Bi is typically within about 10% of the measured edge of absorption."]}, "run_times": {"this_property": ["r²SCAN relaxation in a fixed cell for the elastic constants, 9 runs (18 atoms, 72 k-points): from 7 s (1 step) to 29 s (6 steps) on 16 vCPUs (AMD EPYC), summing to 3.2 min."]}}